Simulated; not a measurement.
{"formula": "Li2Pb9(P4O13)2(P2O7)2", "space_group": "P-1", "property": "band gap", "method": {"name": "HSE06, without phonons or spin–orbit coupling, but for the values that name the coupling", "program": "dft", "known_error": "In our tests on 56 compounds of Tl, Pb or Bi, HSE06 without spin–orbit coupling missed the measured gap by 0.5 eV on average, and was usually too wide."}, "notes": ["The change that spin–orbit coupling makes to the gap is from HSE06 made self-consistent with it.", "HSE06's band edges weren't searched for again with the coupling, so its gap with that may really be narrower.", "In our tests on 16 gaps under 4 eV, HSE06 with the coupling was 0.2 eV narrower than measured on average, and it can be 1 eV narrower in an ionic crystal.", "Coordinates of k are in the reciprocal axes of the conventional cell."], "caution": "The crystal's structure or ground state is in some doubt; see the notes after the results.", "structure": {"cell": {"a": 7.367, "b": 7.736, "c": 15.548, "alpha": 80.48, "beta": 85.95, "gamma": 79.95}, "sites": [["Li", "2i", -0.0053, 0.4811, 0.3101], ["Pb", "1a", 0, 0, 0], ["Pb", "2i", 0.1617, 0.9745, 0.2498], ["Pb", "2i", 0.2381, 0.6399, 0.4955], ["Pb", "2i", 0.3896, 0.3077, 0.0073], ["Pb", "2i", 0.4164, 0.6817, 0.751], ["P", "2i", 0.0348, 0.6045, 0.878], ["P", "2i", 0.1847, 0.0387, 0.5903], ["P", "2i", 0.2044, 0.6365, 0.1497], ["P", "2i", 0.2753, 0.2652, 0.4257], ["P", "2i", 0.3242, 0.042, 0.8411], ["P", "2i", 0.3894, 0.265, 0.6746], ["O", "2i", 0.0005, 0.1453, 0.6102], ["O", "2i", 0.0377, 0.659, 0.7801], ["O", "2i", 0.0398, 0.5845, 0.1], ["O", "2i", 0.0913, 0.3906, 0.4274], ["O", "2i", 0.1015, 0.2626, 0.0752], ["O", "2i", 0.1381, 0.6485, 0.2432], ["O", "2i", 0.1508, 0.9847, 0.8176], ["O", "2i", 0.204, 0.842, 0.6146], ["O", "2i", 0.2267, 0.5654, 0.9149], ["O", "2i", 0.2361, 0.8179, 0.1016], ["O", "2i", 0.2461, 0.0801, 0.4906], ["O", "2i", 0.2597, 0.4313, 0.6433], ["O", "2i", 0.3094, 0.088, 0.9329], ["O", "2i", 0.3275, 0.205, 0.3382], ["O", "2i", 0.3403, 0.0954, 0.6414], ["O", "2i", 0.3503, 0.2261, 0.7781], ["O", "2i", 0.3706, 0.4921, 0.1381], ["O", "2i", 0.4082, 0.7401, 0.3426], ["O", "2i", 0.4232, 0.3402, 0.4641], ["O", "2i", 0.5039, 0.0938, 0.1742]], "relaxed_in": "r²SCAN", "starting_structure": "a measured one from the Crystallography Open Database"}, "values": {"band_gap_eV": 5.28, "gap_type": "indirect, but nearly direct", "valence_top_at": "zone-boundary point k = (0.5, 0.5, 0)", "conduction_bottom_at": "zone-boundary point k = (0.5, 0.5, 0.5)", "least_direct_gap_eV": 5.31, "least_direct_gap_at": "zone-boundary point k = (0.5, 0.5, 0.5)", "band_gap_with_spin_orbit_eV": 4.9, "least_direct_gap_with_spin_orbit_eV": 4.93}, "ground_state": {"method": "r²SCAN", "program": "dft", "energy_above_hull_meV_per_atom": 3, "band_gap_eV": 4.43, "band_gap_with_spin_orbit_eV": 4.05, "magnetic_order": "none"}, "notes_on_the_results": {"notes": ["At their nearest, the two edges' k-points lie 0.21 Å⁻¹ apart.", "The remaining notes are on the crystal's structure and ground state.", "The ground state's band edges weren't searched for again with spin–orbit coupling, so its gap with that may be too wide."]}, "run_times": {"this_property": ["HSE06 single point with band energies, 2 runs (63 atoms, 9 k-points): 24 s (bands at 2 k-points) and 31 s (bands at 7 k-points) on 32 vCPUs (AMD EPYC).", "HSE06+SOC single point with band energies (63 atoms, 9 k-points, bands at 2 k-points): 4.1 min on 32 vCPUs (AMD EPYC).", "Together these used 2.7 vCPU-hours."]}}